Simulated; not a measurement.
{"series": "Guests put into the same voids of amorphous Ta₅₀Si₂₀N₃₀, in which only the guest changes", "guest": "Ta", "host": "amorphous Ta₅₀Si₂₀N₃₀", "what": "One extra Ta atom, put in turn into each cell's roomiest void and the roomiest that lies 4.5 Å or more from that, and the lowest way that was found out of the place in which it comes to rest. That can be the site of a host atom, which it has pushed away. These are single hops, often uphill or with neighbours moving too, and not a path across the film.", "method": "Plane-wave PAW DFT in our DFT code, in neutral cells at the host's own lattice, with a Gaussian smearing of 0.1 eV and no vibrational terms. r²SCAN relaxed the atoms to about 0.025 eV/Å, and ran climbing-image elastic bands to 0.06, at the one k-point (¼, ¼, ¼) and without the program's default test that a top has only one unstable direction. Its energies are single points with a search for lower electronic states, on a shifted 2×2×2 mesh, with a smooth cutoff centred on 510 eV, and are extrapolated to no smearing. PBEsol and RPBE have the same structures, scaled to the host's volume in that functional, with no relaxation or search of their own, so a very low barrier can come out negative. They start from r²SCAN's state, or for a foreign guest from V to Ni afresh, with a moment on it.", "search": "The learned potential PET-MAD-S 1.6 let the guest fall, up to six times, to any lower state that it found within 2 Å or behind a barrier under 0.3 eV. It then pulled it in up to 16 directions until it rested in a well 2 Å or more away, and relaxed up to six of those paths. r²SCAN ran up to four of the lowest. From r²SCAN's start, another learned potential then made bands to up to 32 points around the guest, and r²SCAN ran up to three of the lowest. Where r²SCAN met a lower start, both searches proposed again from there, for up to six rounds in all. r²SCAN's lowest band from the last start that moves the guest 1.8 Å or more is given, with any that ends in a well preferred. In 1 of the voids a like guest's result pointed to a much lower path or site, so its path, or its whole structure with this guest in its place, was tried too, with more rounds from any lower start. ", "definitions": "The solution energy is the cell's with the guest, less the host's and that of an atom of the guest's element. Where the host relaxed to a lower state once the guest was taken out, that state is the reference (host_settled_by_eV). The barrier is the path's top over its start, and the top over the element is the sum of those two. Any settling of the glass along the path counts in its top and end. Where the guest's resting place includes the chief moves of a still lower state, which the same cell reached once a guest was taken out in another run, that one is the reference (host_settled_in_another_run_by_eV). An element's reference is its crystal, relaxed in each functional: body-centred cubic Ta. A rate is (kT/h) exp(−barrier/kT), with that prefactor assumed, for a guest that is already at the start. It ignores the hop back, and so is no rate of diffusion. Neighbours lie within 0.45 Å of the sum of the two covalent radii. Charges and volumes are Bader's, and are null where the program warned of unstable basins at or beside the guest, and for Be, whose charges proved erratic. Moments are Hirshfeld's, and in a host that is otherwise no magnet a small one on the cell alone may be an artefact. atoms_near lists those within 3.6 Å of the guest, by their x, y and z from it in Å. band is at the one k-point, and gives each image's distance of the guest from its start in Å, and its energy in eV. Of the other bands, an unfinished one was usually stopped as too high, so its top is no saddle, and one to no well ends under 0.05 eV below its top. band's_warnings are the program's own codes. estimated_change_at_a_relaxed_volume_eV comes from the pressures and the bulk modulus, and isn't included in any value.", "lab_check": "This missed its check. It rests on three loose measurements of Cu's activation energy, with a mark of 25% on average. The last probably includes the energy of solution, and our mean top over the element is 58% under it. We found no value that we could use for amorphous Ta–N, Ta–Si–N, Ti–Si–N, W–N or a carbide. In 32 scored cases in metallic glasses the same barrier was on average 53% off, and too low in all. So these single hops' barriers and rates shouldn't be taken for those of long-range diffusion. No solution energy was checked.", "known_errors": "Sites differ, so in nitrides and carbides a case's mean solution energy has a standard error of about 0.24 eV (34% of its typical size), and its mean barrier one of 0.23 eV (18%). In other hosts those are 0.16 eV (26%) and 0.18 eV (16%). A missed path leaves a barrier too high, and a missed site leaves a solution energy too high and usually its barrier too low. A settling of the glass that no run exposed counts as binding, and leaves a solution energy too low. The later rounds of the search lowered the first round's top by over 0.1 eV in 161 of 791 voids. In 5% of hops the motion across the top is chiefly the host's, so the barrier of the guest's own step may differ. In 15 cases, a search twice as hard from another seed moved 90 solution energies by a mean of 0.24 eV (31% of their mean size): 22 down and 14 up by over 0.1 eV, and at worst by 2.0. It moved 88 barriers by a mean of 0.29 eV (22% of their mean size): 22 down and 24 up by over 0.1 eV, and at worst by 2.5. It moved those 15 cases' mean barriers by a mean of 0.16 eV (12% of their mean size). Going from the one k-point to the mesh moved 1309 barriers of voids and vacancies by a mean of 0.05 eV (5% of their mean size), and a 3×3×3 mesh then moved 16 voids' barriers by a mean of 0.02 eV (1% of their mean size). VASP's r²SCAN, on the same structures, differed from 23 barriers by a mean of 0.005 eV (0.5% of their mean size). The test of a top's order left 13 voids' barriers unchanged, 12 of them in metallic glasses. Three more, in trial cells of nitrides, gave no comparison, as the repeat found a lower start. No larger cell was tried.", "the_host": {"cells": "3 periodic cells with no surface, chosen from four or five for a low energy and no strong Bragg peak, though so small a cell can be partly ordered or demixed. Learned potentials quenched them from the melt (NEP89, under 1 GPa, at about 9, 30 and 100 K/ps), with springs to keep hot anions from pairing. The learned PET-MAD-S 1.6 annealed each briefly and kept whichever of 750 or more local disturbances, swaps of unlike atoms among them, lowered it, and r²SCAN relaxed it to about zero stress. Such a glass can still settle further, and a deposited film can be more porous, less pure or crystalline.", "atoms_in_a_cell": {"N": 33, "Si": 22, "Ta": 55}, "in_r²SCAN_without_spin": {"density_g_cm3": 12.28, "one_cell's_rough_bulk_modulus_GPa": 220, "states_at_the_Fermi_level_per_eV_and_atom": 0.37, "mean_Bader_charges_e": {"N": -1.72, "Si": -0.85, "Ta": 1.37}}}, "over_the_voids": {"solution_energy_eV": {"count": 6, "r²SCAN's_standard_error": 0.3, "methods'_agreement_beyond_0.05_eV": {"on_each_member's_sign": {"agree": 5, "disagree": 1}, "on_each_pair's_order": {"agree": 13, "disagree": 2}}}, "barrier_eV": {"count": 6, "r²SCAN's_range": [0.94], "r²SCAN's_standard_error": 0.39, "methods'_agreement_beyond_0.05_eV": {"on_each_member's_sign": {"agree": 6, "disagree": 0}, "on_each_pair's_order": {"agree": 11, "disagree": 2, "too_close_to_tell": 2}}}, "top_over_the_element_eV": {"count": 6, "r²SCAN's_standard_error": 0.26, "methods'_agreement_beyond_0.05_eV": {"on_each_member's_sign": {"agree": 6, "disagree": 0}, "on_each_pair's_order": {"agree": 13, "disagree": 1, "too_close_to_tell": 1}}}}, "voids": [{"cell": 1, "solution_energy_eV": {"PBEsol": -0.3, "RPBE": -0.11}, "barrier_eV": {"PBEsol": 1.36, "RPBE": 1.17}, "end_over_start_eV": {"PBEsol": 0.85, "RPBE": 0.53}, "log10_of_the_hop's_rate_per_s": {"100 °C": {"r²SCAN": -3.4, "PBEsol": -5.4, "RPBE": -2.9, "spread": 2.5}, "400 °C": {"r²SCAN": 4.1, "PBEsol": 3.0, "RPBE": 4.4, "spread": 1.4}}, "in_r²SCAN": {"start's_distance_from_the_void_Å": 0.5, "at_the_start": {"neighbours": {"N": {"count": 2, "shortest_Å": 2.08, "mean_Å": 2.17}, "Si": {"count": 4, "shortest_Å": 2.51, "mean_Å": 2.68}, "Ta": {"count": 7, "shortest_Å": 2.78, "mean_Å": 3.04}}, "charge_e": 1.02, "volume_Å³": 14.6, "moment_μB": 0.0, "atoms_near": "N -0.36 1.60 1.29; N -0.86 1.72 -1.16; Si 0.19 -1.09 -2.25; Si -0.90 -2.19 1.01; Ta -1.11 0.17 2.54; Si 2.12 0.55 1.72; Ta 0.77 2.74 0.09; Si -2.76 -0.67 0.42; Ta -2.16 0.12 -2.00; Ta 2.63 0.14 -1.48; Ta -2.35 1.96 0.50; Ta 1.41 -1.96 2.16; N 1.90 2.17 -1.62; Ta 0.33 1.46 -2.98"}, "host_atoms_displaced_over_1_Å_at_the_start": {}, "rise_in_the_cell's_pressure_on_insertion_GPa": 2.17, "estimated_change_at_a_relaxed_volume_eV": {"solution_energy": -0.09, "barrier": 0.04}, "at_the_top": {"neighbours": {"Si": {"count": 6, "shortest_Å": 2.4, "mean_Å": 2.81}, "Ta": {"count": 7, "shortest_Å": 2.74, "mean_Å": 3.32}}, "charge_e": 0.71, "volume_Å³": 16.9, "moment_μB": 0.0}, "moving_most_across_the_top": "the guest", "at_the_end": {"neighbours": {"Si": {"count": 6, "shortest_Å": 2.4, "mean_Å": 2.59}, "Ta": {"count": 5, "shortest_Å": 2.88, "mean_Å": 3.18}}, "charge_e": 0.75, "volume_Å³": 16.4, "moment_μB": 0.0}, "jump_Å": 2.3, "neighbours_left_behind": 9, "other_atoms_that_moved_over_1_Å": [], "band": [[0.0, 0.0], [0.2, 0.34], [0.6, 0.91], [1.2, 1.31], [1.8, 1.07], [2.2, 0.72], [2.3, 0.68]], "other_bands'_tops_eV": ["1.31", "1.32"], "proposed_paths_that_gave_no_band": 1, "moved_with_spin": false, "rise_in_the_cell's_pressure_from_start_to_top_GPa": -0.45}}, {"cell": 1, "doubts": ["Some of these results are doubtful; see the notes after them."], "solution_energy_eV": {"r²SCAN": 0.86, "PBEsol": 0.76, "RPBE": 0.89}, "barrier_eV": {"r²SCAN": 0.94, "PBEsol": 0.84, "RPBE": 0.81}, "top_over_the_element_eV": {"r²SCAN": 1.8, "PBEsol": 1.61, "RPBE": 1.69}, "end_over_start_eV": {"r²SCAN": -0.32, "PBEsol": -0.16, "RPBE": -0.32}, "log10_of_the_hop's_rate_per_s": {"100 °C": {"r²SCAN": 0.2, "PBEsol": 1.5, "RPBE": 2.0, "spread": 1.8}, "400 °C": {"r²SCAN": 6.1, "PBEsol": 6.8, "RPBE": 7.1, "spread": 1.0}}, "in_r²SCAN": {"start's_distance_from_the_void_Å": 0.4, "at_the_start": {"neighbours": {"N": {"count": 2, "shortest_Å": 2.26, "mean_Å": 2.26}, "Si": {"count": 3, "shortest_Å": 2.51, "mean_Å": 2.65}, "Ta": {"count": 9, "shortest_Å": 2.69, "mean_Å": 3.03}}, "charge_e": 0.68, "volume_Å³": 14.3, "moment_μB": 0.0}, "host_atoms_displaced_over_1_Å_at_the_start": {}, "rise_in_the_cell's_pressure_on_insertion_GPa": 1.87, "estimated_change_at_a_relaxed_volume_eV": {"solution_energy": -0.07, "barrier": -0.03}, "at_the_top": {"neighbours": {"N": {"count": 2, "shortest_Å": 2.2, "mean_Å": 2.21}, "Si": {"count": 3, "shortest_Å": 2.58, "mean_Å": 2.68}, "Ta": {"count": 10, "shortest_Å": 2.67, "mean_Å": 3.12}}, "charge_e": 0.86, "volume_Å³": 13.9, "moment_μB": 0.0}, "moving_most_across_the_top": "Si, 4.9 Å from the guest", "at_the_end": {"neighbours": {"N": {"count": 3, "shortest_Å": 2.11, "mean_Å": 2.13}, "Si": {"count": 2, "shortest_Å": 2.61, "mean_Å": 2.85}, "Ta": {"count": 10, "shortest_Å": 2.88, "mean_Å": 3.27}}, "charge_e": 1.46, "volume_Å³": 14.3, "moment_μB": 0.0}, "jump_Å": 2.16, "neighbours_left_behind": 5, "other_atoms_that_moved_over_1_Å": ["Si 2.2", "Ta 2.2", "N 1.0"], "band": [[0.0, 0.0], [0.1, 0.27], [0.2, 0.93], [0.3, 0.69], [0.4, 0.34], [0.5, 0.33], [1.4, 0.14], [2.1, -0.53], [2.2, -1.01], [2.2, -0.89], [2.2, -0.25]], "band's_warnings": ["neb_end_point"], "other_bands'_tops_eV": ["3.19 (unfinished)", "4.50 (unfinished)", "4.79 (unfinished)"], "moved_with_spin": false, "rise_in_the_cell's_pressure_from_start_to_top_GPa": 0.4}, "notes_on_the_results": {"doubts": ["The motion across the top is chiefly that of other atoms, so the barrier of the hopping atom's own step may differ.", "Between its ends the band dips 0.8 eV below both, so the barrier isn't that of leaving the lowest state on the way."]}}, {"cell": 2, "barrier_eV": {"PBEsol": 1.41, "RPBE": 1.3}, "end_over_start_eV": {"PBEsol": 0.88, "RPBE": 0.78}, "log10_of_the_hop's_rate_per_s": {"100 °C": {"r²SCAN": -5.9, "PBEsol": -6.2, "RPBE": -4.7, "spread": 1.5}, "400 °C": {"r²SCAN": 2.7, "PBEsol": 2.6, "RPBE": 3.4, "spread": 0.8}}, "in_r²SCAN": {"start's_distance_from_the_void_Å": 1.1, "at_the_start": {"neighbours": {"N": {"count": 4, "shortest_Å": 1.98, "mean_Å": 2.19}, "Si": {"count": 1, "shortest_Å": 2.49, "mean_Å": 2.49}, "Ta": {"count": 8, "shortest_Å": 2.85, "mean_Å": 3.13}}, "charge_e": 1.66, "volume_Å³": 13.2, "moment_μB": 0.0}, "host_atoms_displaced_over_1_Å_at_the_start": {"N": 2, "Si": 1, "Ta": 1}, "rise_in_the_cell's_pressure_on_insertion_GPa": 2.85, "estimated_change_at_a_relaxed_volume_eV": {"solution_energy": -0.18, "barrier": -0.02}, "at_the_top": {"neighbours": {"N": {"count": 3, "shortest_Å": 1.98, "mean_Å": 2.27}, "Si": {"count": 2, "shortest_Å": 2.46, "mean_Å": 2.46}, "Ta": {"count": 8, "shortest_Å": 2.76, "mean_Å": 3.14}}, "charge_e": 1.19, "volume_Å³": 14.7, "moment_μB": 0.0}, "moving_most_across_the_top": "the guest", "at_the_end": {"neighbours": {"N": {"count": 2, "shortest_Å": 1.99, "mean_Å": 2.01}, "Si": {"count": 3, "shortest_Å": 2.52, "mean_Å": 2.54}, "Ta": {"count": 9, "shortest_Å": 2.82, "mean_Å": 3.28}}, "charge_e": 1.22, "volume_Å³": 13.8, "moment_μB": 0.0}, "jump_Å": 2.01, "neighbours_left_behind": 5, "other_atoms_that_moved_over_1_Å": ["N 1.5", "Ta 1.3", "Si 1.1"], "band": [[0.0, 0.0], [0.3, 0.36], [0.4, 0.51], [0.5, 0.72], [1.2, 1.46], [1.8, 1.08], [2.0, 0.93]], "other_bands'_tops_eV": ["2.34 (unfinished)", "3.24 (unfinished)"], "moved_with_spin": false, "rise_in_the_cell's_pressure_from_start_to_top_GPa": 0.12}}, {"cell": 2, "took_the_site_of_a_host_atom": "Ta", "end_over_start_eV": {"PBEsol": 2.38, "RPBE": 1.94}, "log10_of_the_hop's_rate_per_s": {"100 °C": {"r²SCAN": -34.9, "PBEsol": -37.5, "RPBE": -30.5, "spread": 7.0}, "400 °C": {"r²SCAN": -13.3, "PBEsol": -14.8, "RPBE": -10.9, "spread": 3.9}}, "host_settled_in_another_run_by_eV": {"r²SCAN": 0.65}, "in_r²SCAN": {"start's_distance_from_the_void_Å": 2.2, "at_the_start": {"neighbours": {"N": {"count": 4, "shortest_Å": 2.08, "mean_Å": 2.18}, "Si": {"count": 2, "shortest_Å": 2.85, "mean_Å": 2.98}, "Ta": {"count": 9, "shortest_Å": 2.9, "mean_Å": 3.15}}, "charge_e": 1.64, "volume_Å³": 13.2, "moment_μB": 0.0}, "host_atoms_displaced_over_1_Å_at_the_start": {"N": 3, "Ta": 1}, "rise_in_the_cell's_pressure_on_insertion_GPa": 0.16, "estimated_change_at_a_relaxed_volume_eV": {"solution_energy": 0.0, "barrier": -0.06}, "at_the_top": {"neighbours": {"N": {"count": 2, "shortest_Å": 2.2, "mean_Å": 2.44}, "Si": {"count": 3, "shortest_Å": 2.43, "mean_Å": 2.65}, "Ta": {"count": 6, "shortest_Å": 2.78, "mean_Å": 2.91}}, "charge_e": 0.69, "volume_Å³": 16.4, "moment_μB": 0.0}, "moving_most_across_the_top": "the guest", "at_the_end": {"neighbours": {"N": {"count": 1, "shortest_Å": 2.11, "mean_Å": 2.11}, "Si": {"count": 4, "shortest_Å": 2.46, "mean_Å": 2.62}, "Ta": {"count": 7, "shortest_Å": 2.7, "mean_Å": 3.03}}, "charge_e": 0.69, "volume_Å³": 15.4, "moment_μB": 0.0}, "jump_Å": 3.68, "neighbours_left_behind": 11, "other_atoms_that_moved_over_1_Å": ["Ta 2.0", "Si 1.7", "Si 1.5"], "band": [[0.0, 0.0], [0.0, 0.02], [0.8, 1.51], [1.8, 2.88], [2.6, 3.46], [3.0, 3.37], [3.1, 3.0], [3.2, 2.93], [3.4, 2.88], [3.6, 2.46], [3.7, 2.12]], "band's_warnings": ["neb_end_point"], "other_bands'_tops_eV": ["3.47", "3.03 (to no well)", "5.55 (unfinished)"], "moved_with_spin": false, "rise_in_the_cell's_pressure_from_start_to_top_GPa": 1.41}}, {"cell": 3, "solution_energy_eV": {"r²SCAN": 0.14, "PBEsol": -0.21, "RPBE": 0.17}, "barrier_eV": {"r²SCAN": 1.13, "RPBE": 1.16}, "top_over_the_element_eV": {"r²SCAN": 1.28, "PBEsol": 1.04, "RPBE": 1.33}, "end_over_start_eV": {"r²SCAN": -0.43, "PBEsol": 0.11, "RPBE": -0.17}, "log10_of_the_hop's_rate_per_s": {"100 °C": {"r²SCAN": -2.4, "PBEsol": -4.1, "RPBE": -2.8, "spread": 1.7}, "400 °C": {"r²SCAN": 4.7, "PBEsol": 3.7, "RPBE": 4.4, "spread": 1.0}}, "in_r²SCAN": {"start's_distance_from_the_void_Å": 1.7, "at_the_start": {"neighbours": {"N": {"count": 3, "shortest_Å": 2.12, "mean_Å": 2.22}, "Si": {"count": 2, "shortest_Å": 2.53, "mean_Å": 2.54}, "Ta": {"count": 11, "shortest_Å": 2.91, "mean_Å": 3.24}}, "charge_e": 1.29, "volume_Å³": 13.9, "moment_μB": 0.0}, "host_atoms_displaced_over_1_Å_at_the_start": {"Si": 2}, "rise_in_the_cell's_pressure_on_insertion_GPa": 1.68, "estimated_change_at_a_relaxed_volume_eV": {"solution_energy": -0.07, "barrier": -0.01}, "at_the_top": {"neighbours": {"N": {"count": 3, "shortest_Å": 2.06, "mean_Å": 2.16}, "Si": {"count": 2, "shortest_Å": 2.57, "mean_Å": 2.58}, "Ta": {"count": 9, "shortest_Å": 2.63, "mean_Å": 3.11}}, "charge_e": 1.1, "volume_Å³": 13.9, "moment_μB": 0.0}, "moving_most_across_the_top": "N, 2.1 Å from the guest", "at_the_end": {"neighbours": {"N": {"count": 3, "shortest_Å": 2.0, "mean_Å": 2.02}, "Si": {"count": 1, "shortest_Å": 2.56, "mean_Å": 2.56}, "Ta": {"count": 10, "shortest_Å": 2.86, "mean_Å": 3.25}}, "charge_e": 1.68, "volume_Å³": 13.1, "moment_μB": 0.0}, "jump_Å": 2.76, "neighbours_left_behind": 8, "other_atoms_that_moved_over_1_Å": ["Ta 1.9", "Si 1.2", "Si 1.0"], "band": [[0.0, 0.0], [0.5, 0.72], [1.3, 1.09], [1.7, 0.95], [2.0, 1.08], [1.9], [1.9, 1.2], [2.2, 1.07], [2.5, 0.21], [2.9, -0.02], [2.8, -0.33]], "other_bands'_tops_eV": ["2.73", "3.32", "3.04 (unfinished)", "3.55 (unfinished)", "3.72 (unfinished)", "4.18 (unfinished)"], "moved_with_spin": false, "rise_in_the_cell's_pressure_from_start_to_top_GPa": 0.11}}, {"cell": 3, "took_the_site_of_a_host_atom": "Si", "log10_of_the_hop's_rate_per_s": {"100 °C": {"r²SCAN": -5.3, "PBEsol": 0.0, "RPBE": -1.6, "spread": 5.3}, "400 °C": {"r²SCAN": 3.0, "PBEsol": 6.0, "RPBE": 5.1, "spread": 3.0}}, "in_r²SCAN": {"start's_distance_from_the_void_Å": 2.0, "at_the_start": {"neighbours": {"N": {"count": 1, "shortest_Å": 2.07, "mean_Å": 2.07}, "Si": {"count": 3, "shortest_Å": 2.43, "mean_Å": 2.61}, "Ta": {"count": 9, "shortest_Å": 2.67, "mean_Å": 3.09}}, "charge_e": null, "moment_μB": 0.0}, "host_atoms_displaced_over_1_Å_at_the_start": {"Si": 1}, "rise_in_the_cell's_pressure_on_insertion_GPa": 2.42, "estimated_change_at_a_relaxed_volume_eV": {"solution_energy": -0.13, "barrier": -0.08}, "at_the_top": {"neighbours": {"N": {"count": 3, "shortest_Å": 2.16, "mean_Å": 2.3}, "Si": {"count": 2, "shortest_Å": 2.51, "mean_Å": 2.56}, "Ta": {"count": 8, "shortest_Å": 2.64, "mean_Å": 2.99}}, "charge_e": 0.75, "volume_Å³": 14.7, "moment_μB": 0.0}, "moving_most_across_the_top": "Si, 2.5 Å from the guest", "at_the_end": {"neighbours": {"N": {"count": 2, "shortest_Å": 2.12, "mean_Å": 2.13}, "Si": {"count": 3, "shortest_Å": 2.5, "mean_Å": 2.59}, "Ta": {"count": 7, "shortest_Å": 2.59, "mean_Å": 2.84}}, "charge_e": 0.65, "volume_Å³": 13.9, "moment_μB": 0.0}, "jump_Å": 2.07, "neighbours_left_behind": 6, "other_atoms_that_moved_over_1_Å": ["Si 1.8"], "band": [[0.0, 0.0], [0.1, 0.15], [0.4, 0.38], [0.9, 0.53], [1.5, 1.42], [1.8, 1.21], [2.0, 0.8], [2.1, 0.63]], "other_bands'_tops_eV": ["2.38", "2.35 (unfinished)", "2.37 (unfinished)", "2.38 (unfinished)", "2.54 (unfinished)"], "moved_with_spin": false, "rise_in_the_cell's_pressure_from_start_to_top_GPa": 0.63}}], "run_times": ["a search for paths on the learned potential PET-MAD-S 1.6 (111 atoms): 3,921 s on 16 vCPUs (Intel Xeon).", "r²SCAN relaxations and elastic bands in our DFT code, for a guest in a void, 14 runs (111 atoms): 1,358 to 4,035 s each on 16 vCPUs (AMD EPYC, AMD EPYC 9755, Intel Xeon, Intel Xeon 6975P-C).", "searches for saddles and their ends with a learned potential, and not DFT, 6 runs (111 atoms): 25 to 127 s each on one shared H100.", "searches for lower electronic states, and single points in r²SCAN, PBEsol and RPBE, in our DFT code, 3 runs (111 atoms): 3,856 to 7,093 s each on 16 vCPUs (AMD EPYC, AMD EPYC 9755).", "a search for paths on the learned potential PET-MAD-S 1.6, 2 runs (111 atoms): 1,280 to 1,930 s each on 4 vCPUs (AMD EPYC).", "searches for lower electronic states, and single points in r²SCAN, PBEsol and RPBE, in our DFT code, 3 runs (111 atoms): 124 to 131 s each on one H100.", "r²SCAN relaxations and elastic bands in our DFT code, for a guest in a void (111 atoms): 44 s on one H100.", "r²SCAN relaxation of an element's crystal in our DFT code (1 atoms): 11 s on 8 vCPUs (AMD EPYC).", "PBEsol relaxation of an element's crystal in our DFT code (1 atoms): 8 s on 8 vCPUs (AMD EPYC).", "RPBE relaxation of an element's crystal in our DFT code (1 atoms): 9 s on 8 vCPUs (AMD EPYC).", "searches for lower electronic states, and single points in r²SCAN, PBEsol and RPBE, in our DFT code, 3 runs (110 atoms): 40 to 50 s each on one H200."]}